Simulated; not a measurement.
{"formula": "Cu2NiF5", "space_group": "Cmcm", "property": "lattice thermal conductivity", "of": {"temperature_K": 300}, "method": {"name": "the phonons' Boltzmann equation with three-phonon, four-phonon and isotope scattering but none by electrons or spins, and wave-like tunnelling between branches, on forces from r²SCAN+U", "program": "The DFT code, phono3py 4.13 and FourPhonon 1.3, with our own scripts for the force constants", "known_error": "In our test on six metals, against the lattice's part in published calculations that have the electrons' scattering, three came within 15% and three were about 2 to 4 times too high, and four carbides and nitrides that we checked for their high values were 4 to 9 times too high."}, "notes": ["The crystal is taken as perfectly ordered, and any mixing of its elements on one kind of site, as in a solid solution, would usually lower the conductivity, and greatly if their masses differ widely.", "The conductivity is a mean over directions, for the perfect lattice as it is at 0 K, whether or not that survives to this temperature.", "The force constants were fitted to the forces in 86 randomly displaced supercells, without the long-range forces of Born charges, which need a gap.", "The forces are those of the antiferromagnetic state that was calculated, at 0 K. Heat that the spins carry is left out, and so is their scattering of phonons. That scattering would lower the lattice's part, above all where the spins are disordered.", "The strongest bonds set the cubic forces' share, which says little of a loosely held atom.", "The carriers' medians are weighted by the heat that each mode carries, and that of the free path needn't be the product of the other two. These medians follow whichever modes still carry the heat, so more scattering can raise them.", "Branches are counted from the lowest at each wavevector.", "The phonons' mesh has 550 wavevectors, and a listed mode's share of the heat is that of all its equivalent wavevectors together. The modes nearest Γ also stand for the longer waves that the mesh misses, so their shares, and those of the lowest frequencies, depend on the mesh. The four-phonon rates are sampled at random, so the lifetime and share of a mode that is scattered mostly that way can be far off.", "Tunnelling between branches is in the conductivity, and is left out of the shares of the heat and of the medians.", "An element's sites are numbered in the order in which the structure lists them.", "The heat capacity and the diffusivity too are the vibrations' alone.", "The supercells' electrons are smeared by 0.2 eV, which weakens any anomaly that comes from the Fermi surface.", "Wavevectors q are in the reciprocal axes of the conventional cell.", "The remaining notes are on the crystal's structure and ground state.", "r²SCAN+U can choose the wrong magnetic order, or give one to a crystal that really has none."], "caution": "Some of these results are doubtful; see the notes after them.", "structure": {"cell": {"a": 3.989, "b": 10.284, "c": 9.996}, "sites": [["Cu", "8f", 0, 0.135, 0.0779], ["Ni", "4c", 0, 0.7948, 0.25], ["F", "4c", 0, 0.2514, 0.25], ["F", "8f", 0, 0.0735, 0.6104], ["F", "8f", 0, 0.3389, 0.5983]], "relaxed_in": "r²SCAN+U (U = 2.4 eV on Ni)", "starting_structure": "a calculated one from the Alexandria database"}, "values": {"conductivity_W_per_m_K": 2.4, "conductivity_by_axis_W_per_m_K": {"a": 3.1, "b": 1.6, "c": 2.5}, "isotopically_pure_conductivity_W_per_m_K": 2.4, "conductivity_in_100_nm_grains_W_per_m_K": 2.0, "conductivity_by_axis_within_one_100_nm_grain_W_per_m_K": {"a": 2.8, "b": 1.3, "c": 2.0}, "frequency_below_which_heat_is_carried_in_100_nm_grains_cm-1": {"50%": 60, "90%": 173}, "percent_of_heat_by_the_lowest_three_branches_in_100_nm_grains": 51, "lattice_thermal_diffusivity_mm2_per_s": 0.83, "isochoric_heat_capacity_MJ_per_m3_K": 2.86, "heat_carriers": {"median_free_path_nm": 9.8, "median_speed_km_per_s": 2.0, "median_lifetime_ps": 3.3, "percent_of_heat_capacity_that_carries_half_the_heat": 1.5}, "frequency_below_which_heat_is_carried_cm-1": {"50%": 52, "90%": 155}, "percent_of_heat_by_frequency_cm-1": {"0 to 25": 18, "25 to 50": 28, "50 to 75": 24, "75 to 100": 10, "100 to 125": 6, "125 to 150": 3, "150 to 175": 2, "175 to 200": 2, "200 to 225": 1, "over 225": 5}, "percent_of_heat_by_branch": {"1": 24, "2": 22, "3": 13, "4": 10, "5": 4, "6": 3, "7 to 48": 25}, "modes_that_carry_the_most_heat": [{"branch": 1, "at": "q = (0, 0, 1/5)", "equivalent_wavevectors": 2, "frequency_cm-1": 12, "speed_km_per_s": 1.8, "lifetime_ps": 100, "percent_of_heat": 2.3}, {"branch": 3, "at": "q = (0, 0, 1/5)", "equivalent_wavevectors": 2, "frequency_cm-1": 33, "speed_km_per_s": 4.7, "lifetime_ps": 14, "percent_of_heat": 2.1}, {"branch": 1, "at": "q = (0, 1/5, 1/5)", "equivalent_wavevectors": 4, "frequency_cm-1": 15, "speed_km_per_s": 1.6, "lifetime_ps": 68, "percent_of_heat": 2.1}, {"branch": 2, "at": "q = (1/11, 0, 0)", "equivalent_wavevectors": 2, "frequency_cm-1": 14, "speed_km_per_s": 2.0, "lifetime_ps": 68, "percent_of_heat": 2.1}, {"branch": 1, "at": "q = (1/11, 1/5, 1/5)", "equivalent_wavevectors": 8, "frequency_cm-1": 24, "speed_km_per_s": 2.0, "lifetime_ps": 23, "percent_of_heat": 2.1}, {"branch": 2, "at": "q = (0, 1/5, 1/5)", "equivalent_wavevectors": 4, "frequency_cm-1": 21, "speed_km_per_s": 2.2, "lifetime_ps": 37, "percent_of_heat": 2.1}, {"branch": 3, "at": "q = (0, 1/5, 0)", "equivalent_wavevectors": 2, "frequency_cm-1": 28, "speed_km_per_s": 4.3, "lifetime_ps": 16, "percent_of_heat": 1.9}, {"branch": 2, "at": "q = (1/11, 1/5, 0)", "equivalent_wavevectors": 4, "frequency_cm-1": 25, "speed_km_per_s": 2.9, "lifetime_ps": 16, "percent_of_heat": 1.7}], "heat_capacity_weighted_anharmonic_linewidth_percent_of_frequency": 6.5, "cubic_forces_at_classical_thermal_displacements_percent_of_harmonic": 27, "four_phonon_percent_of_heat_carrying_phonons_scattering": 16, "tunnelling_percent_of_conductivity": 19}, "ground_state": {"method": "r²SCAN+U", "program": "dft", "energy_above_hull_meV_per_atom": 122, "magnetic_order": "antiferromagnetic", "kind_of_order_is_decided_in_this_method": false}, "notes_on_the_results": {"notes": ["In r²SCAN+U the crystal has no gap, or one of under 0.1 eV. Heat that electrons carry, which is most of a good metal's, is left out, and so is their scattering of phonons. In our test, InAs, InSb and black phosphorus, whose calculated gaps are under 0.1 eV, came within 13% of their measured conductivities. Cu, TiC and θ-TaN came within 15% of the lattice's part in published calculations that have that scattering, but W was 4 times as high. Al was about 2 to 3.5 times as high as published even without it. TiN, HfN, TaC and NbC, which were checked for their high values, were 4 to 9 times as high as published lattice parts.", "The conductivity would be 17% higher without four-phonon scattering, and 1% lower in the relaxation-time approximation.", "Our own correction for the longest sound waves, which phono3py's mesh samples poorly, gives 9% of the conductivity.", "The grains' walls are taken to scatter every phonon. The conductivity in grains includes 0.44 W/(m K) of tunnelling, which was calculated again with the walls' scattering added to the modes' widths. The values by axis within one grain include tunnelling.", "Tunnelling isn't calculated again for the mean values without four-phonon scattering and with one isotope of each element, but is held at 0.44 W/(m K).", "By the fitted force constants, the lowest optical mode at Γ is 47 cm⁻¹, with 59% of its kinetic energy on Cu and 41% on F (27% on F3 and 11% on F2); and the lowest mode of the waves that double the cell, at q = (0, 0, 1/2), is 30 cm⁻¹, moving the atoms mostly along a, with 48% of its kinetic energy on Cu, 31% on F (14% on F3 and 11% on F2) and 21% on Ni. Under 40 cm⁻¹ the fit can be off by tens of cm⁻¹, and can hide a weak instability. A mode can be low because its atoms are heavy, so these shares needn't show which atom is held most loosely.", "At 300 K its phonons are strongly damped. Heat then also shifts their frequencies, which is left out, and can change the value by a third or more.", "A separate calculation of its harmonic spectrum, by frozen waves, found no imaginary mode at its own wavevectors.", "The remaining notes are on the crystal's structure and ground state.", "The magnetic order is undecided, since the lowest states are too close to rank with confidence.", "The crystal comes out as a metal with its U, which suits insulators: a U favours moments, and an order of charges or orbitals that would open a gap can be missed."]}, "run_times": {"this_property": ["Drawing of randomly displaced supercells: 2 s on 4 vCPUs (AMD EPYC).", "r²SCAN+U single point, 90 runs (spin-polarised): from 1.9 min (64 atoms, 3×3×3 k-mesh) to 14 min (80 atoms, 56 k-points) on 16 vCPUs (Intel Xeon), summing to 6.4 h.", "phono3py and FourPhonon, phonon Boltzmann transport with three-phonon scattering and randomly sampled four-phonon processes, after a fit of force constants to given forces (16 atoms, 550 three-phonon q-points): 5.5 min on 16 vCPUs (AMD EPYC).", "Together these used 103 vCPU-hours."]}}